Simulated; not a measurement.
{"property": "segregation of a dopant, solute or vacancy to a planar fault", "host": "Si", "host_structure": "diamond-cubic", "fault": "intrinsic stacking fault on (1 1 1)", "guest": "As on a site of Si, neutral, with its carrier, as in a heavily doped crystal", "series": ["Guests on sites of Si at the intrinsic stacking fault on (1 1 1) in diamond-cubic Si"], "definition": "A segregation energy is that of the cell with the guest at a site, less that with it at the reference, 12.2 Å from the fault's middle. A negative one means that the fault binds the guest. The record is for this charge alone, which needn't be the stable one. The dopant's carrier stays in the cell, at 2.6×10²⁰ per cm³, so a shallow one stands for a heavily doped crystal, and not for a lone neutral dopant.", "method": "r²SCAN in VASP 6.6.1, with plane waves and PAW, in a fixed periodic cell of 192 sites, in which the faults lie 25 Å apart and the guest 13.3 Å from its images. The learned potential PET-MAD, which knows no charge, relaxed 24 starts, with the guest or its neighbours pushed off each site. r²SCAN relaxed every atom, from each ideal site, shaken and without symmetry. It took the PAW files Si and As, and our own optimiser moved the atoms. Any Bader charges are critic2's, on VASP's grid, and any moments are within the PAW spheres. The plane waves had a cutoff of 350 eV, with Gaussian smearing of 0.05 eV, and energies are taken to zero width. It was relaxed on 3×3×1 k-points, and its energy is on 5×5×2. Each final structure was run with and without spin, on the coarser mesh, unless it had closed shells and a gap of over 0.4 eV, and the lower state kept. HSE06 and PBEsol repeated the main sites as single points on r²SCAN's structures, at 350 and 350 eV. The structures were scaled by 0.999 for PBEsol, which brings the pure host to that functional's own volume. HSE06 began from r²SCAN's spin, at the one k-point (¼, ¼, ¼) and with a coarser grid for the orbitals, and its energies add r²SCAN's change from those to its own mesh and grid. There is no spin–orbit coupling, and no vibration or temperature. Neighbours are listed out to 2.87 Å, or to 1.22 times the nearest one's distance if that is more. The clean fault's and the perfect crystal's values are from smaller cells, with their own meshes and cutoffs.", "known_errors": "No segregation energy has been checked against a measurement. Wider or longer cells moved ten guests' energies by 0.003 eV (3%) on average, and at most by 0.019. A search with about three times the starts, and harder shakes, changed one of 32 cases drawn at random by over 0.01 eV: an interstitial H, by 0.08. None of those guests had a lone pair. Any checks and tests that are quoted were made in another program, our DFT code, on like cells. On 33 cases in semiconductors, the two programs' segregation energies differed on average by 0.005 eV (2%) in r²SCAN and 0.004 (2%) in HSE06, and at most by 0.04 of 1.5 eV.", "doubts": ["Some of these results are doubtful; see the notes after them."], "segregation_energy_on_the_site_nearest_the_fault's_middle_eV": {"r2SCAN": -0.044, "HSE06": -0.044, "PBEsol": -0.039}, "agreement": "The methods agree on the sign. They span 0.005, or 12% of their mean size.", "sites": [{"height_ang": -0.4, "segregation_energy_eV": {"r2SCAN": -0.044, "HSE06": -0.044, "PBEsol": -0.039}, "r2SCAN": {"without_the_guest": {"stacking": "hexagonal", "neighbours_ang": "3 Si at 2.358, 1 Si at 2.372"}, "neighbours_ang": "3 Si at 2.428, 1 Si at 2.439", "move_off_the_site_ang": 0.0, "bader_charge_e": -1.1, "segregation_on_the_coarser_mesh_eV": -0.076}}, {"height_ang": -2.77, "segregation_energy_eV": {"r2SCAN": 0.007, "HSE06": 0.006, "PBEsol": 0.003}, "r2SCAN": {"without_the_guest": {"stacking": "hexagonal", "neighbours_ang": "3 Si at 2.357, 1 Si at 2.372"}, "neighbours_ang": "3 Si at 2.425, 1 Si at 2.436", "move_off_the_site_ang": 0.0, "bader_charge_e": -1.1, "segregation_on_the_coarser_mesh_eV": -0.026}}, {"height_ang": -3.56, "segregation_energy_eV": {"r2SCAN": -0.011}, "r2SCAN": {"without_the_guest": {"stacking": "cubic", "neighbours_ang": "4 Si at 2.356"}, "neighbours_ang": "4 Si at 2.426", "move_off_the_site_ang": 0.0, "bader_charge_e": -1.1, "segregation_on_the_coarser_mesh_eV": -0.036}}, {"height_ang": -5.91, "segregation_energy_eV": {"r2SCAN": 0.012}, "r2SCAN": {"without_the_guest": {"stacking": "cubic", "neighbours_ang": "4 Si at 2.355"}, "neighbours_ang": "4 Si at 2.424", "move_off_the_site_ang": 0.0, "bader_charge_e": -1.1, "segregation_on_the_coarser_mesh_eV": -0.006}}, {"height_ang": -9.84, "segregation_energy_eV": {"r2SCAN": -0.001}, "r2SCAN": {"without_the_guest": {"stacking": "cubic", "neighbours_ang": "4 Si at 2.355"}, "neighbours_ang": "4 Si at 2.426", "move_off_the_site_ang": 0.01, "bader_charge_e": -1.1, "segregation_on_the_coarser_mesh_eV": -0.006}}, {"height_ang": -12.19, "role": "the reference", "stands_at_eV": 0.0, "r2SCAN": {"without_the_guest": {"stacking": "cubic", "neighbours_ang": "4 Si at 2.355"}, "neighbours_ang": "4 Si at 2.426", "move_off_the_site_ang": 0.0, "bader_charge_e": -1.1}}], "relaxation_volume_at_the_reference_from_the_cell's_pressure_r2SCAN_ang3": 0.1, "clean_fault_r2SCAN": {"energy_mJ_per_m2": 55.2, "expansion_along_the_normal_ang": 0.042, "volume_for_each_site_ang3": 20.16}, "perfect_crystal_r2SCAN": {"space_group": "Fd-3m (227)", "unstrained_cell_to_which_the_indices_refer": {"a_ang": 5.44, "b_ang": 5.44, "c_ang": 5.44, "alpha": 90.0, "beta": 90.0, "gamma": 90.0}, "bulk_modulus_at_fixed_shape_and_sites_GPa": 98, "unstrained_gap_on_its_own_denser_mesh_eV": 0.78}, "structures_r2SCAN": {"about": "The atoms are those nearest the guest, in Å from it, with z along the fault's normal.", "cell_ang": [[11.54, -6.663, 0.0], [0.0, 13.325, 0.0], [0.0, 0.0, 25.168]], "at_a_height_of_-0.4_ang": ["As 0.000 0.000 0.000", "Si -1.982 1.145 0.808", "Si 1.983 1.144 0.807", "Si 0.002 -2.290 0.807", "Si 0.002 0.000 -2.439", "Si -1.941 -3.335 -0.010", "Si -3.859 -0.014 -0.010", "Si -1.917 3.350 -0.010", "Si 1.919 3.350 -0.009", "Si 3.861 -0.014 -0.010", "Si 1.943 -3.336 -0.009", "Si -1.938 1.120 -3.156", "Si 0.002 -2.240 -3.156", "Si 1.942 1.120 -3.157", "Si 1.926 1.112 3.175", "Si -1.924 1.111 3.176", "Si 0.001 -2.224 3.176", "Si 0.002 0.000 3.951"], "at_the_reference": ["As 0.000 0.000 0.000", "Si 0.000 0.000 2.426", "Si 1.983 1.144 -0.804", "Si 0.000 -2.289 -0.804", "Si -1.983 1.145 -0.804", "Si 1.918 1.107 -3.156", "Si 0.000 -2.215 -3.156", "Si -1.918 1.107 -3.156", "Si 1.918 3.348 0.012", "Si 3.859 -0.013 0.012", "Si -1.940 -1.120 3.143", "Si -1.941 -3.336 0.012", "Si 1.940 -1.120 3.143", "Si 1.941 -3.336 0.012", "Si -3.859 -0.013 0.012", "Si 0.000 2.240 3.143", "Si -1.918 3.348 0.012"]}, "notes_on_the_results": {"doubts": ["In HSE06 a structure had a closed gap at its one k-point.", "On annealing, donors are measured to lower this fault's energy, and acceptors to leave it unchanged. Like calculations in our DFT code partly miss that: they bind P, As and Sb with their electrons, but also B and Ga with their holes, and they repel ionised P."]}, "run_times": ["r²SCAN relaxation of the perfect crystal, in VASP (2 atoms): 40 s on 16 vCPUs (AMD EPYC).", "r²SCAN relaxation of a fault, with single points of it and of the perfect crystal, in VASP (16 atoms): 158 s on 32 vCPUs (AMD EPYC).", "a search of a guest's sites and forms on the learned potential PET-MAD (192 atoms): 109 s on 16 vCPUs (AMD EPYC).", "r²SCAN runs of the wide cell without a guest, in VASP, 2 runs (192 atoms): 1,479 to 3,780 s each on 32 vCPUs (AMD EPYC).", "r²SCAN relaxation and single point of a guest at one site, in VASP, 6 runs (192 atoms): 6,095 to 12,155 s each on 32 vCPUs (AMD EPYC).", "HSE06 single points on r²SCAN's structures, in VASP, 3 runs (192 atoms): 721 to 936 s each on 32 vCPUs (AMD EPYC, Intel Xeon).", "PBEsol search for the perfect crystal's volume, in VASP (2 atoms): 10 s on 16 vCPUs (Intel Xeon).", "PBEsol single points on r²SCAN's structures, in VASP, 3 runs (192 atoms): 2,782 to 4,559 s each on 32 vCPUs (AMD EPYC, Intel Xeon)."]}